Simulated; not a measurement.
{"formula": "CuInSe2", "space_group": "I-42d", "property": "an insulator's onset of absorption, refractive index and limiting solar efficiency", "method": {"name": "an absorption spectrum, starting from the crystal as relaxed in HSE06", "program": "dft", "settings": {"gap": "HSE06", "wavelength": 589, "thickness": 500}, "run_in": "r²SCAN", "in_general": "Direct transitions are summed as independent particles, usually on r²SCAN's bands, and all are moved by one shift, to the chosen method's least direct gap. Excitons, local fields, phonons and spin–orbit coupling are left out. Abbe numbers are typically a quarter too high, and absorption near the edge is often only half the measured. The DFT code gives the shifted dielectric function and the gap's transitions, from few k-points, since it interpolates by k·p theory. Our own scripts work out the absorption, indices, Kane energy and a film's limiting efficiency under NREL's ASTM G173 spectrum."}, "caution": "Some of these results are doubtful; see the notes after them.", "values": {"photon_energy_at_which_absorption_reaches_1_per_μm_in_eV": null, "height_of_the_onset_of_absorption_above_the_band_gap_in_eV": null, "Kane_energy_of_the_transition_across_the_least_direct_gap_in_eV": null, "spread_of_the_onset_of_absorption_between_polarisations_in_eV": null, "absorption_coefficient_at_589_nm_in_per_μm": null, "limiting_solar_efficiency_of_a_film_500_nm_thick_in_%": null, "refractive_index_at_589_nm": null, "refractive_index_at_589_nm_if_that_lies_below_the_direct_gap": null, "long-wave_refractive_index_by_independent_particles": null, "electronic_permittivity_by_independent_particles": null, "birefringence_at_589_nm": null, "birefringence_at_589_nm_if_that_lies_below_the_direct_gap": null, "long-wave_birefringence_by_independent_particles": null, "Abbe_number": null}, "structure": {"cell": {"a": 5.827, "c": 11.725}, "sites": [["Cu", "4a", 0, 0, 0], ["In", "4b", 0, 0, 0.5], ["Se", "8d", 0.227, 0.25, 0.125]], "relaxed_in": "HSE06", "starting_structure": "a measured one from the Crystallography Open Database"}, "notes_on_the_results": {"notes": ["Optical spectrum by independent particles, in the DFT code with r²SCAN, on the structure that HSE06 relaxed, without excitons, local fields, phonons or spin–orbit coupling. Every transition is moved up by 0.77 eV, which makes the least direct gap the same as in HSE06, 0.83 eV. That is also its band gap.", "The transition across r²SCAN's least direct gap, at Γ, is allowed: its Kane energy 2|p|²/m is 5.57 eV, as a mean over polarisations (5.8 across c and 5.1 along c). That is summed over the 3 transitions within about 0.03 eV of the lowest.", "Averaged over polarisations, absorption reaches 1 per μm (10⁴ cm⁻¹) at 0.85 eV, which is 0.01 eV above the band gap of 0.83 eV, and 10 per μm at 2.05 eV. At 589 nm (2.10 eV) it is 10 per μm.", "The polarisations' onsets lie close together: their spread, from where one reaches 1 per μm to where all do, is 0.03 eV.", "Up to 8 eV, the mean ε₂ has peaks of 7.5 at 2.7 eV, 8.8 at 5.3 eV, 8.9 at 6.5 eV and 8.6 at 7.3 eV.", "With the ions held, the mean permittivity is 9.06 in the static limit, for a long-wave index of 3.01 and a birefringence of 0.033. At 589 nm the mean refractive index is 3.09 (3.11 across c and 3.05 along c), with a birefringence of 0.054. That photon's energy lies above the direct gap, so the index there is the real part of a complex one, and can change fast with the wavelength. The mean index rises by 0.3522 from 656 to 486 nm, for an Abbe number of 5.9, which doesn't count, since the crystal absorbs at or near those wavelengths.", "Sunlight (AM1.5G) offers 52.7 mA/cm² above the band gap of 0.83 eV, of which a film 500 nm thick on a mirror, with no reflection at its front, absorbs 52.3. With only the radiative loss of a perfect absorber with that gap, the film's efficiency would be 26.4%.", "The shift exceeds the gap that it corrects, so the strength of the absorption near the edge is uncertain.", "The unshifted direct gap is under 0.15 eV. The dipoles grow as one over that gap, and a shift doesn't shrink them, so the absorption near the edge can be far too high. These values therefore don't count as results."]}, "run_times": {"this_calculation": ["r²SCAN single point with independent-particle optics, 2 runs (8 atoms, 288 k-points): 21 s (1 k-point for the optics, 11 empty bands) and 12 min (37 empty bands) on 4 vCPUs (Intel Xeon)."]}}